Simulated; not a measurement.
{"formula": "V5MoMn4", "space_group": "P4/mmm", "property": "Bader charges", "method": {"name": "r²SCAN, with Bader's analysis of the density", "program": "our DFT code", "known_error": "In our tests on over 100 crystals, our DFT code's and VASP's mean charges of an element differed by 0.01 e in the median, and by about 0.3 e at most, in perchlorates, where our DFT code's match a calculation with all the electrons."}, "notes": ["A Bader charge is not an oxidation state: in a salt it's usually smaller, and in an alloy it also counts how the atoms share the space.", "Our own script averages the atoms' charges, and gives any maximum of the density on a bond between two like atoms of a non-metal or metalloid to those atoms.", "Electrons between the atoms, as in an electride, count as an atom's unless the density has a maximum there.", "The remaining notes are on the crystal's structure and ground state.", "r²SCAN can give a metal moments that are too large, or that the real one lacks, and can choose the wrong order.", "r²SCAN's large moments on V made several metals' volumes over 5% too large in our tests."], "structure": {"cell": {"a": 3.004, "c": 14.924}, "sites": [["V", "1a", 0, 0, 0], ["V", "2g", 0, 0, 0.199], ["V", "2g", 0, 0, 0.398], ["Mo", "1d", 0.5, 0.5, 0.5], ["Mn", "2h", 0.5, 0.5, 0.0989], ["Mn", "2h", 0.5, 0.5, 0.2956]], "relaxed_in": "r²SCAN", "starting_structure": "a calculated one from the Alexandria database"}, "values": {"mean_charges_e": {"V": 0.6, "Mo": -0.73, "Mn": -0.57}, "mean_basin_volumes_Å3": {"V": 11.5, "Mo": 17.7, "Mn": 14.9}}, "ground_state": {"method": "r²SCAN", "program": "our DFT code", "energy_above_hull_meV_per_atom": 16, "magnetic_order": "antiferromagnetic"}, "run_times": {"this_property": ["Our DFT code, r²SCAN single point with Bader charges (20 atoms, 338 k-points, spin-polarised): 99 s on 16 vCPUs (AMD EPYC)."]}}